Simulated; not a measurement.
{"formula": "Y3Al4Ge2", "space_group": "C2/m", "property": "orbital make-up of the electronic states", "method": {"name": "r²SCAN, with Löwdin's projections of the states", "program": "our DFT code", "known_error": "In our tests on 61 crystals, our DFT code and VASP agreed within 0.05 eV on a centre and 1 point on a share nine times in ten, but another choice of orbitals often changes a share by 10 to 60% of itself, and typically moves a centre by 0.1 eV, or by 0.3 for an early metal's d and 0.7 for a metal's p."}, "notes": ["Our DFT code projects the states on free atoms' orbitals, made orthogonal by Löwdin's method, and our own script averages over energy, so counts and shares are approximate.", "A shell's centre is the mean energy of the middle 80% of its filled states, over all its element's atoms, and its marks are the means around their 10% and 90% points. Its count includes its share of the bonds, so a formally empty shell has one too.", "Energies are from the Fermi level, and states are counted down to −17 eV. A shell may have gaps between its marks, so its centre is a mean and needn't be a level. Weight in a distant band can pull a mark far out, and the centre too.", "Densities of states are of both spins, and are converged to about 5%, except beside narrow peaks and in dips. Those at the Fermi level are averaged over about 0.1 eV, so beside a steep edge they take in its tail.", "The rest of the states lies in shells that aren't named, such as most elements' outer s, or in no orbital, as between the atoms. Most metals' empty p shells aren't projected on, so their neighbours' counts and shares take in part of that weight.", "The d shell of Y is wide enough to take in part of the neighbours' states, so its weight in the filled states and at the Fermi level can be too high."], "caution": "The crystal's structure or ground state is in some doubt; see the notes after the results.", "values": {"filled_shells": {"Y 4d": {"electrons_per_atom": 2.2, "centre_eV": -2.13, "lower_mark_eV": -6.6, "upper_mark_eV": -0.4}, "Al 3p": {"electrons_per_atom": 2.3, "centre_eV": -3.15, "lower_mark_eV": -8.0, "upper_mark_eV": -0.8}, "Ge 4s": {"electrons_per_atom": 1.2, "centre_eV": -9.7, "lower_mark_eV": -10.6, "upper_mark_eV": -5.3}, "Ge 4p": {"electrons_per_atom": 3.1, "centre_eV": -3.46, "lower_mark_eV": -6.4, "upper_mark_eV": -1.6}}, "states_at_the_fermi_level_per_eV_per_atom": 0.29, "mean_states_per_eV_per_atom_in_ranges_from_the_fermi_level": {"−1.5 to 0 eV": 0.45, "−0.3 to 0 eV": 0.32, "0 to 0.3 eV": 0.31, "0 to 1.5 eV": 0.4}, "shares_at_the_fermi_level_percent": {"Y 4d": 61, "Al 3p": 23, "Ge 4p": 7, "Ge 4s": 2, "the rest": 6}, "states_at_the_fermi_level_per_eV_per_atom_of_its_element": {"Y 4d": 0.53, "Al 3p": 0.15, "Ge 4s": 0.024, "Ge 4p": 0.095}}, "structure": {"cell": {"a": 10.986, "b": 4.239, "c": 8.431, "beta": 103.43}, "sites": [["Y", "2a", 0, 0, 0], ["Y", "4i", 0.3321, 0, 0.3357], ["Al", "4i", 0.0472, 0, 0.3812], ["Al", "4i", 0.2713, 0, 0.9376], ["Ge", "4i", 0.3861, 0, 0.7197]], "relaxed_in": "r²SCAN", "starting_structure": "a calculated one from the Alexandria database"}, "ground_state": {"method": "r²SCAN", "program": "our DFT code", "energy_above_hull_meV_per_atom": 59, "magnetic_order": "none"}, "notes_on_the_results": {"notes": ["Within 1.5 eV of the Fermi level the density of states, per eV and atom and averaged over about 0.1 eV, is highest (0.59) at +1.05 eV. Within 1.5 eV of the Fermi level it is lowest (0.15) at +0.45 eV.", "The remaining notes are on the crystal's structure and ground state.", "Another structure of this formula, one from Alexandria in space group P-62m, lies 21 meV per atom below the crystal."]}, "run_times": {"this_property": ["Our DFT code, r²SCAN single point with density of states (9 atoms, 405 k-points, 2,312-point k-mesh for the density of states): 21 s on 16 vCPUs (AMD EPYC)."]}}